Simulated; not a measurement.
{"formula": "Ga2SiTe", "space_group": "I-42d", "property": "vacancy", "of": {"defect": "Ga vacancy", "charge": 0}, "method": {"name": "r²SCAN+rVV10 supercell, relaxed in a fixed cell", "program": "dft", "known_error": "In 25 pure metals the vacancy's energy was 0.3 eV from the measured one on average and up to 1.1 eV off, and five vacancies other than O's in compounds with a gap were 0.2 to 1.1 eV too low; no alloy or metallic compound was checked, and of magnetic compounds only two oxides, whose O vacancies were 0.3 and 0.9 eV too high."}, "notes": ["It is in a supercell of 64 atoms that repeats every 11.8 Å.", "This functional tends to spread holes that may really be localised, with a distortion and a deep level, and no starting structure was made to localise a single one.", "Only the neutral defect was calculated, though in a crystal with a gap a charged one may cost less.", "The values leave out spin–orbit coupling.", "The remaining notes are on the crystal's structure and ground state.", "Without spin–orbit coupling, a narrow gap in r²SCAN+rVV10 of a compound of Sb, Te, Hg or Tl can be too wide as well as too narrow.", "With spin–orbit coupling a gap in r²SCAN+rVV10 is usually too narrow, so it needn't be nearer the real one than the gap without."], "caution": "Some of these results are doubtful; see the notes after them.", "values": {"formation_energy_with_its_atom_put_in_its_element_eV": 2.35, "the_same_with_no_atom_moved_eV": 3.0, "element_as": "α-Ga (space group Cmce)", "change_of_net_moment_muB": null}, "structure": {"cell": {"a": 5.882, "c": 11.786}, "sites": [["Ga", "8d", 0.2003, 0.25, 0.125], ["Si", "4a", 0, 0, 0], ["Te", "4b", 0, 0, 0.5]], "relaxed_in": "r²SCAN+rVV10", "starting_structure": "a calculated one from the Alexandria database"}, "ground_state": {"method": "r²SCAN+rVV10", "program": "dft", "energy_above_hull_meV_per_atom": 28, "magnetic_order": "none"}, "notes_on_the_results": {"notes": ["Relaxing moves the nearest atoms: 2 Si by 0.56 Å inwards; 2 Te by 0.09 Å inwards. The only distance that shortens by 0.4 Å or more, to under 3.6 Å, is Si–Si, from 4.16 to 2.72 Å.", "It has no moment in this cell, where both spins share an odd number of electrons equally, though a lone vacancy would have at least one unpaired. The crystal's gap in r²SCAN+rVV10 is 1.04 eV, and the vacancy leaves 2.0 empty states in it, about 0.7 eV above the valence band, and 1.0 holes in the valence band or near it. Electrons or holes crowd the band of so small a cell, and an estimate of that, 0.13 eV, has been taken off the energy. Even so, the vacancy's energy can lie 0.5 eV from a lone one's.", "A learned potential (PET-OMat) gave DFT its first guess, and found no other low minimum by pushing the atoms around this vacancy. From the undistorted crystal, DFT reached the same energy. A further starting structure for DFT had a new bond between two of the vacancy's anions. That gave no clearly lower form.", "The crystal lies above a mixture that has elemental Ga, so Ga's chemical potential in it may be above the element's, which would raise the energy by as much."]}, "run_times": {"this_property": ["The learned potential PET-OMat, relaxations of a supercell with a vacancy (63 atoms, 1 defect position): 33 s on 16 vCPUs (AMD EPYC).", "r²SCAN+rVV10 relaxation in a fixed cell (63 atoms, 9 k-points, 5 steps): 5 s on one H100 GPU.", "r²SCAN+rVV10 relaxation in a fixed cell, 3 runs (9 k-points): from 51 s (63 atoms, 9 steps) to 75 s (64 atoms, 6 steps) on 16 vCPUs, summing to 3.2 min.", "r²SCAN+rVV10 single point (63 atoms, 9 k-points, spin-polarised): 5 s on one H100 GPU.", "r²SCAN+rVV10 single point, 8 runs: from 6 s (8 atoms, 72 k-points) to 11 min (63 atoms, 9 k-points, spin-polarised) on 4 vCPUs, summing to 24 min.", "r²SCAN+rVV10 single point (63 atoms, 16 k-points): 32 s on 16 vCPUs (AMD EPYC).", "Together these used 2.7 vCPU-hours and 11 s of an H100.", "Its runs, timed or not, include those on the perfect crystal, but not any shared ones behind its element's energy."]}}